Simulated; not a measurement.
{"formula": "Bi2S3", "space_group": "Pnma", "property": "how the gap and the moments change with volume and pressure", "method": {"name": "a calculation under pressure, starting from the crystal as relaxed in vdW-DF3-opt2", "program": "VASP 6.6.1", "run_in": "vdW-DF3-opt2", "as_run": ["VASP calculated the response to pressure, in vdW-DF3-opt2."], "in_general": "The crystal is held at 2% less and more volume, or 1% if its gap is narrow, with its shape and atoms relaxed, in the ground state's own method and magnetic order. The gap is that method's own, and not a hybrid's. No slope counts where the two sides differ widely, as when another band edge or spin state takes over. Our DFT code or VASP gives each cell's forces, stress, moments and levels. Our DFT code relaxes the atoms, and our own scripts do so for VASP, whose stress they correct for its cutoff. They also choose the cells and take differences."}, "values": {"gap's_slope_with_the_logarithm_of_the_volume_in_eV": 3.06, "gap's_slope_with_pressure_in_meV_per_GPa": -82.7, "least_direct_gap's_slope_with_the_logarithm_of_the_volume_in_eV": 2.38, "growth_of_the_moments_for_1%_more_volume_in_%": null, "bulk_modulus_under_hydrostatic_pressure_in_GPa": 37}, "structure": {"cell": {"a": 11.253, "b": 4, "c": 11.042}, "sites": [["Bi", "4c", 0.007, 0.25, 0.1744], ["Bi", "4c", 0.3354, 0.25, 0.9674], ["S", "4c", 0.0503, 0.25, 0.6296], ["S", "4c", 0.2172, 0.25, 0.3046], ["S", "4c", 0.3776, 0.25, 0.5574]], "relaxed_in": "vdW-DF3-opt2", "starting_structure": "a measured one from the Crystallography Open Database"}, "notes_on_the_results": {"notes": ["VASP calculated the response to pressure, in vdW-DF3-opt2.", "Under pressure: with 2% less and more volume (steps of 0.02 in ln V), and the shape and atoms relaxed, the pressure changes by +0.81 and −0.67 GPa, which is a bulk modulus of 37.0 GPa. Each 1% of volume changes a by 0.53%, b by 0.17% and c by 0.30%.", "The vdW-DF3-opt2 gap changes by −60 meV when squeezed and by +62 meV when stretched, so dE/d ln V is 3.06 eV and dE/dP is −82.7 meV per GPa.", "The least direct gap changes by −50 meV when squeezed and by +45 meV when stretched, so its dE/d ln V is 2.38 eV and its dE/dP is −64.2 meV per GPa."]}, "run_times": {"this_calculation": ["The learned potential PET-OMat, finite-difference Hessian to precondition DFT's relaxation, 8 runs (20 atoms): 8 to 11 s each on 4 vCPUs (AMD EPYC), summing to 78 s.", "VASP, vdW-DF3-opt2 relaxation in a fixed cell, 8 runs (20 atoms, 90 k-points): from 3.9 min (2 steps) to 14 min (3 steps) on 32 vCPUs, summing to 51 min.", "VASP, vdW-DF3-opt2 single point with band energies, 3 runs (20 atoms, 20 k-points, bands at 27 k-points): 2.1 to 3.1 min each on 32 vCPUs, summing to 8.0 min.", "Together these used 32 vCPU-hours."]}}